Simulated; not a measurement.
{"property": "adsorption energy", "adsorbate": "MgCp2", "adsorbate_name": "bis(cyclopentadienyl)magnesium", "adsorbate_formula": "C10H10Mg", "surface": "bare amorphous InGaZnO₄", "series": ["Adsorption of the compounds MCp2 on bare amorphous InGaZnO₄, changing the central atom M"], "definition": "The energy of the slab with one adsorbate, less those of the relaxed clean slab and the free adsorbate, so that a negative one means binding. It has no zero-point, thermal or spin–orbit term.", "method": "Plane-wave PAW DFT, with a dipole correction and Gaussian smearing of 0.01 eV, extrapolated to none. r²SCAN+rVV10 relaxed the slabs at a cutoff of 570 eV with the Γ point. rev-vdW-DF2, RPBE-D3, HSE06-D3 and ωB97M-V are self-consistent single points on those structures, at 510 eV (570 for ωB97M-V). D3 is the dftd3 library's, with zero damping for RPBE and Becke–Johnson damping for HSE06. The free adsorbate is in a box, at Γ, relaxed from a conformer that the learned potential OrbMol chose. The DFT code's cutoffs are the middle of a smooth edge, and its single points have its search for lower electronic states. The slab's runs have no spin, and that with the adsorbate was tested for a magnetic state.", "slab": "The slab was cut from a glass that the learned potential PET-MAD-S 1.6 quenched from the melt, and that r²SCAN+rVV10 relaxed to zero stress. Its lower part is held, and carries three split water molecules. That potential placed the water, and annealed the slab, and r²SCAN+rVV10 then chose among several forms. Its cell has 51 O, 12 Zn, 12 In, 12 Ga and 6 H, and one adsorbate on one side, which is 0.86 per nm².", "search": "The learned potential PET-MAD with D3 and another learned potential proposed poses from 240 starts and 48 further moves. DFT took a few steps in 17 trials, and went on to relax 6. The search was for the whole molecule, and didn't look for its reactions, whose products may lie much lower. A further search with PET-MAD, from 80 more starts, let the molecule's ligands slip on its metal, and DFT's trials include its best whole poses. Starts were put in contact, so a barrier may lie between the gas and a structure here.", "known_errors": "Against 25 measured energies of small molecules on bare MgO, TiO₂ and ZnO, r²SCAN+rVV10 passed our check. It missed them by 0.12 eV on average (20% of their mean), always binding too strongly, and changes between like cases by 0.08 eV (23%). The other methods' errors in the energies were 9% in rev-vdW-DF2, 17% in RPBE-D3, 24% in HSE06-D3 and 19% in ωB97M-V. None of those adsorbates had Mg, so this case counts as unchecked. In 76 adsorptions of molecules on silicon and, less often, its oxide and nitride, mostly weak ones, the mean differences from our values corrected to CCSD(T) were 8% (0.05 eV) for r²SCAN+rVV10, 10% for rev-vdW-DF2, 12% for ωB97M-V, 15% for RPBE-D3 and 17% for HSE06-D3. In 70 random cases, two searches that were at least as thorough as this one differed by over 0.05 eV in five (by up to 1.2 eV, or about 50%), and in a sixth only one of them found a minimum with the molecule whole. So a lower structure is missed in a few per cent or more. In 25 cases, 1.3 to 2 times the area moved the energy by 0.02 eV on average (1%), and 0.19 at most. In 27 cases on nine crystalline faces, a slab half as thick again moved it by 0.01 eV on average (1%) and 0.08 at most, but on rutile TiO₂(110) the thickness moved it by up to 0.3 eV (12%). ", "notes": ["A ligand has slipped or loosened, so that 2 of the molecule's 10 Mg–C bonds are still near a normal length.", "This is one patch of 1.2 nm² of one glass, whose sites differ from each other and from other patches'."], "doubts": ["Some of these results are doubtful; see the notes after them."], "adsorption_energy_eV": {"r²SCAN+rVV10": -2.74, "rev-vdW-DF2": -2.3, "RPBE-D3": -2.43, "HSE06-D3": -2.7, "ωB97M-V": -2.7}, "agreement": "The 5 functionals agree on the sign. They span 0.44 eV, or 16% of r²SCAN+rVV10's value.", "lower_product_from_another_start": {"about": "So in r²SCAN+rVV10 the whole adsorbate is at best metastable. The barrier to this wasn't calculated and may be high, and other products may lie lower.", "binding": "It is split into C5H5Mg (bonded to the surface's O and Zn) and C5H5 (bonded to the surface's In). Within the adsorbate 5 Mg–C bonds opened. Within the slab 1 In–O bond opened and 1 Zn–O bond formed.", "energy_from_the_same_zero_eV": {"r²SCAN+rVV10": -3.21, "rev-vdW-DF2": -2.97, "RPBE-D3": -3.12, "HSE06-D3": -3.38, "ωB97M-V": -3.2}}, "in_r²SCAN+rVV10": {"geometry": {"about": "A bond here is a distance within 0.4 Å of the sum of two covalent radii, or 0.3 Å with H.", "binding": "Its Mg is bonded to 2 O of the surface; 1 of its C is bonded to 1 Zn of the surface; 1 of its C is bonded to 1 Ga of the surface. Within the adsorbate 5 Mg–C bonds opened.", "bonds_to_the_surface": {"adsorbate Mg (which had bonds to 10 C) to surface O (which had bonds to 1 Ga and 1 In)": {"ang": [1.93], "bond_index_ICOBI": [0.16]}, "adsorbate Mg (which had bonds to 10 C) to surface O (which had bonds to 1 Ga, 1 In and 1 Zn)": {"ang": [1.99], "bond_index_ICOBI": [0.16]}, "adsorbate C (which had bonds to 2 C, 1 H and 1 Mg) to surface Zn (which had bonds to 3 O)": {"ang": [2.15], "bond_index_ICOBI": [0.24]}, "adsorbate C (which had bonds to 2 C, 1 H and 1 Mg) to surface Ga (which had bonds to 4 O)": {"ang": [2.28], "bond_index_ICOBI": [0.3]}}, "height_of_its_lowest_Mg_over_the_outermost_O_ang": 0.32, "its_most_changed_bonds_free_and_adsorbed_ang": {"Mg–C": [[2.322, 4.134], [2.322, 3.684], [2.322, 3.487], [2.322, 3.229]], "C–C": [[1.418, 1.388], [1.418, 1.39], [1.418, 1.441], [1.418, 1.437]]}, "largest_move_in_the_slab_but_for_H_ang": {"O": 0.63}, "shortest_distance_to_its_periodic_images_ang": 3.07}, "parts_of_the_energy_eV": {"straining_the_slab": 1.82, "straining_the_adsorbate": 3.21, "between_its_periodic_images_without_the_slab": -0.02, "joining_the_two_in_those_shapes": -7.75}, "rVV10's_term_within_the_whole_eV": -0.73, "bader_charges_e": {"net_on_the_adsorbate's_atoms": 0.5, "at_its_closest_bonds_before_and_after": {"surface O (which had bonds to 1 Ga and 1 In)": [-1.18, -1.36], "adsorbate Mg (which had bonds to 10 C)": [1.71, 1.73], "surface O (which had bonds to 1 Ga, 1 In and 1 Zn)": [-1.27, -1.41], "surface Zn (which had bonds to 3 O)": [1.28, 1.23]}}, "dipole_of_the_free_adsorbate_debye": 0.0, "shift_of_the_vacuum_level_on_adsorption_eV": -0.55, "other_relaxed_structures": [{"binding": "Its Mg is bonded to 2 O of the surface; 1 of its C is bonded to 1 In of the surface. Within the adsorbate 3 Mg–C bonds opened. Within the slab 1 In–O bond opened.", "closest_bonds": ["adsorbate Mg (which had bonds to 10 C) to surface O (which had bonds to 1 Ga and 1 In), 1.97 Å", "adsorbate Mg (which had bonds to 10 C) to surface O (which had bonds to 1 Ga, 1 In and 1 Zn), 2.08 Å"], "energy_from_the_same_zero_eV": -2.53}, {"binding": "Its Mg is bonded to 2 O of the surface; 1 of its C is bonded to 1 Zn of the surface. Within the adsorbate 3 Mg–C bonds opened.", "closest_bonds": ["adsorbate Mg (which had bonds to 10 C) to surface O (which had bonds to 1 Ga and 1 In), 1.99 Å", "adsorbate Mg (which had bonds to 10 C) to surface O (which had bonds to 1 Ga, 1 In and 1 Zn), 2.09 Å"], "energy_from_the_same_zero_eV": -2.49}], "structure": {"about": "In Å, from the slab's nearest atom, with z along the outward normal.", "cell_ang": [[10.829, 0.0, 0.0], [0.318, 10.751, 0.0], [0.0, 0.0, 32.0]], "adsorbate": ["Mg -1.51 -1.16 0.32", "C -1.41 -4.37 0.62", "C -2.13 -3.50 1.49", "C -1.23 -2.59 2.06", "C 0.08 -2.90 1.57", "C -0.02 -4.00 0.72", "H -1.80 -5.36 0.38", "H -3.19 -3.60 1.71", "H -1.46 -1.87 2.84", "H 1.00 -2.41 1.87", "H 0.82 -4.51 0.27", "C -2.62 0.75 1.63", "C -3.16 2.01 1.23", "C -4.43 1.75 0.61", "C -4.63 0.37 0.57", "C -3.53 -0.25 1.22", "H -1.74 0.63 2.24", "H -2.85 2.96 1.65", "H -5.14 2.51 0.32", "H -5.51 -0.13 0.21", "H -3.53 -1.29 1.52"], "nearest_atoms_of_the_slab": ["O 0.00 0.00 0.00", "O -1.89 -1.78 -1.54", "Zn -2.10 -3.76 -1.31", "O -7.37 -0.58 -0.81", "Ga -2.73 2.94 -0.80", "O -3.90 -6.26 -0.16", "O 1.81 -5.89 -1.55", "Zn 1.11 -4.25 -2.25", "O -1.09 -7.73 -0.65", "Zn 0.09 -6.54 -1.38", "O -4.73 -1.00 -2.31", "Ga -6.55 -0.63 -2.40", "O -0.86 -5.04 -2.37", "Ga -3.04 -0.42 -2.17", "Ga -0.48 1.30 -1.21", "O -2.28 1.14 -1.61", "O 0.81 -2.40 -2.16", "Ga -4.36 -5.64 -1.77", "In 1.53 -0.80 -1.10", "O -3.82 -3.94 -2.19", "O -3.27 -7.01 -2.55"]}}, "orbital_levels_from_the_vacuum_eV": {"about": "A thin slab's edges differ from a thick crystal's, and may be those of either face. An empty level within 1.2 eV of the vacuum is left out.", "r²SCAN+rVV10": {"clean_slab_over_the_whole_zone": {"highest_filled": -7.22, "lowest_empty": -5.28}, "free_adsorbate": {"highest_filled": -5.53}, "with_the_adsorbate_on_the_mesh": {"highest_filled": -5.61, "lowest_empty": -4.7, "shares_of_those_on_the_adsorbate": [0.92, 0.02]}}, "HSE06": {"clean_slab_over_the_whole_zone": {"highest_filled": -8.01, "lowest_empty": -4.99}, "free_adsorbate": {"highest_filled": -5.96}, "with_the_adsorbate_on_the_mesh": {"highest_filled": -6.01, "lowest_empty": -4.44, "shares_of_those_on_the_adsorbate": [0.92, 0.02]}}}, "notes_on_the_results": {"doubts": ["It counts as whole, but has 5 Mg–C bonds stretched by over 18%, and so has gone part of the way to a reaction."]}, "runs_below": "They are those on the slab with its adsorbate, and any that ran out of memory. The references' had like inputs, and are left out with their warnings. The first steps were stopped after six on purpose, which the DFT code can call a failure.", "run_times": ["relaxations with a learned potential, and not DFT (114 atoms): 44 s on one shared H100.", "search for poses with the learned potential PET-MAD-S 1.6.0 and D3, 2 runs (114 atoms): 952 to 1,753 s each on 16 vCPUs (AMD EPYC, Intel Xeon).", "r²SCAN+rVV10 first steps from several poses in the DFT code, 5 runs (114 atoms): 311 to 849 s each on 8 vCPUs (AMD EPYC, Intel Xeon).", "r²SCAN+rVV10 relaxation, 6 runs (114 atoms): 170 to 505 s each on 8 vCPUs (AMD EPYC, Intel Xeon).", "r²SCAN+rVV10 single point, 4 runs (114 atoms): 116 to 198 s each on 8 vCPUs (AMD EPYC).", "rev-vdW-DF2 and RPBE single points, 2 runs (114 atoms): 41 to 46 s each on 8 vCPUs (AMD EPYC).", "HSE06 single point, 2 runs (114 atoms): 331 to 413 s each on 8 vCPUs (AMD EPYC).", "run in the DFT code that needed more memory, 2 runs: 773 to 1,066 s each on 8 vCPUs (Intel Xeon).", "ωB97M-V single point, 2 runs (114 atoms): 455 to 1,038 s each on 16 vCPUs (AMD EPYC, Intel Xeon)."]}